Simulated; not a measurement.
{"step": "NH3* + I* → NH2* + HI*", "face": "δ-Ni₂Si(100)", "about": "Part of a network of reactions for the thermal atomic layer deposition of Ni2Si on itself. The slab was cut from the crystal at rev-vdW-DF2's lattice (a = 5.016, b = 3.715, c = 7.040 Å), and is 6.9 Å thick, with its lowest 44% of atoms held and Ni outermost. In rev-vdW-DF2 it had the lowest surface energy, by only 1 to 3%, of 57 endings of 9 low-index faces that aren't polar, each in its smallest cell, at chemical potentials midway between those of the film's equilibria with its two neighbouring solids. In rev-vdW-DF2's tests of this slab with Cl, CO and an adatom, a finer k-mesh than the energies' moved an energy of adsorption by up to 0.007 eV (0.5%), a wider cell (where the site was the same) by 0.009 eV (0.7%), and more held layers by 0.07 eV (5.0%), where the percentages are of those energies' mean size. The film is taken to be this form of the crystal, though it may grow in another, or be amorphous.", "method": "Plane-wave PAW DFT in our DFT code. rev-vdW-DF2 made the structures and vibrations, from starts that learned potentials proposed, and r²SCAN+rVV10, optB88-vdW and RPBE are single points on those structures. optB88-vdW is close kin to rev-vdW-DF2, so their agreement shows little, and RPBE has no dispersion, so it binds large fragments too weakly. A star marks what is adsorbed. Each fragment is alone in its cell on a clean face, where a film that grows is crowded and rough. Energies are electronic, with no zero-point energy unless they say so. The slab is Ni48Si24, with its lowest 32 atoms held, in a cell of 1.05 nm² by 22.5 Å, with a dipole correction. Its k-mesh is 2×2 shifted for structures and 3×3 for energies, which are extrapolated from a Gaussian smearing of 0.2 eV. Each energy had a search for lower electronic states. rev-vdW-DF2's also tested for a magnet, and the other methods have spin only where it found one. Wavenumbers are with the slab held still, so by the reduced mass the stretch of a bond to one of its atoms is too low, by up to about half where that atom is much the lighter. Reactants and products are each at their lowest found, and apart, from runs that aren't among those timed here. Atoms count as bonded within 1.22 times the sum of their covalent radii plus 0.1 Å, and hollows of different stacking aren't told apart.", "search": "The learned potential PET-MAD began 18 scans and 40 guesses with the bonds half made, and refined the lowest, which it also tried at 24 other places. Another learned potential climbed from 32 copies of the lowest tops. DFT tried 2 of the lowest paths, and a lower one may exist. Moves between sites and conformers are taken to be faster than the step. One calculator jumped between all these structures, which is the likely cause of any warning on its trajectory's energy.", "known_errors": ["Against 15 barriers of small molecules on Ru, Rh, Ir and NiAl, derived from measurements (three are those of functionals that match molecular beams, one of them RPBE), the mean absolute error was 0.41 eV (46% of the mean size) in rev-vdW-DF2, 0.50 (55%) in r²SCAN+rVV10, 0.35 (39%) in optB88-vdW and 0.16 (18%) in RPBE. On average rev-vdW-DF2 put the 7 from the gas 0.56 eV (77%) too low, the 5 splittings on the surface 0.29 eV (31%) too low and the 3 recombinations 0.28 eV (22%) too high. In rev-vdW-DF2, 29 differences between them of over 0.2 eV (0.87 on average) were 58% off, and 86% had the right sign. So rev-vdW-DF2 missed our pass mark (0.2 eV and 25%, with differences under 50% off and 85% right in sign). RPBE met it. Trends between faces are barely tested. No measured case had a halogen, a precursor or a large ligand, or was on Mo or a silicide.", "A random 162 steps were searched again on PET-MAD alone, about three times as hard and from another seed. In rev-vdW-DF2 its top was over 0.1 eV lower (about 14% of a typical barrier) in 24, and that much higher in 11. Only 10 of the lower ones were converged saddles that lead to the products, and those were at most 0.5 eV lower.", "As a test of the program alone, VASP made r²SCAN+rVV10 single points on the same structures for 1099 steps of smaller fragments without spin. Its barriers differed from our DFT code's by a mean 0.004 eV (0.6% of their mean size), and by at most 0.03."], "outcome": "The top is a saddle that was converged on DFT's forces, with a negative curvature along its mode. DFT relaxations from its two sides gave the structures before and after it. Those could stop at 0.05 eV/Å, so either may be a shelf and no true minimum.", "top_above_the_reactants_eV": {"rev-vdW-DF2": 1.98, "r²SCAN+rVV10": 2.05, "optB88-vdW": 1.95, "RPBE": 2.08, "range": "0.13 eV, 6% of their mean size (0.10 eV without RPBE)"}, "reaction_energy_eV": {"rev-vdW-DF2": 1.66, "r²SCAN+rVV10": 1.71, "optB88-vdW": 1.64, "RPBE": 1.68, "range": "0.07 eV, 4% of their mean size (0.07 eV without RPBE)", "signs": "agree"}, "rates": {"about": "By transition-state theory, at kT/h over the highest in free energy of the top and the two sides, with no tunnelling, diffusion or count of equivalent paths. Where two fragments meet, a constant is per site, and is to be multiplied by both coverages. The adsorbate's atoms vibrate harmonically on a rigid slab, with imaginary modes and those under 50 cm⁻¹ raised to that, which understates the entropy of what is loosely bound.", "°C": [200, 300, 400], "forward": {"rev-vdW-DF2_zero_point_change_to_the_top_eV": -0.19, "rev-vdW-DF2_prefactor_over_the_top_at_300_°C_per_s": "7.7e+11", "log10_rate_constant_per_s": {"rev-vdW-DF2": [-7.2, -3.8, -1.5], "r²SCAN+rVV10": [-8.0, -4.5, -2.0], "optB88-vdW": [-6.9, -3.6, -1.3], "RPBE": [-8.3, -4.8, -2.3], "range": [1.4, 1.2, 1.0], "range_without_RPBE": [1.1, 0.9, 0.7]}}, "backward": {"rev-vdW-DF2_zero_point_change_to_the_top_eV": -0.04, "rev-vdW-DF2_prefactor_over_the_top_at_300_°C_per_s": "2.2e+12", "log10_rate_constant_per_s": {"rev-vdW-DF2": [9.3, 9.9, 10.2], "r²SCAN+rVV10": [9.2, 9.7, 10.1], "optB88-vdW": [9.4, 9.9, 10.3], "RPBE": [8.5, 9.2, 9.6], "range": [0.9, 0.7, 0.7], "range_without_RPBE": [0.2, 0.2, 0.2]}}}, "in_rev-vdW-DF2": {"apart": {"NH3*": "N to 1 Ni", "I*": "I to 2 Ni", "HI*": "I to 1 Ni", "NH2*": "N to 1 Ni and 1 Si"}, "along_the_path": {"before": {"eV_against_the_top_on_the_structures_mesh": -1.01, "parting_N1–H4_Å": 1.04, "forming_H4–I5_Å": 2.59, "bonded": "N to 1 Si; I to 1 Ni"}, "top": {"eV_against_the_top_on_the_structures_mesh": 0.0, "parting_N1–H4_Å": 1.76, "forming_H4–I5_Å": 1.72, "bonded": "N to 1 Ni and 1 Si; I to 1 Ni"}, "after": {"eV_against_the_top_on_the_structures_mesh": -0.21, "parting_N1–H4_Å": 3.32, "forming_H4–I5_Å": 1.66, "bonded": "N to 1 Ni and 1 Si; I to 1 Ni"}}, "at_the_top": {"bonds_to_the_slab_Å": {"N1–Si(s)": [1.85], "N1–Ni(s)": [2.18], "I5–Ni(s)": [2.55]}, "own_bonds_Å": {"N1–H2": 1.02, "N1–H3": 1.02, "H4–I5": 1.72}, "bader_charge_e": -0.52, "bader_charges_e": {"N1": -1.38, "H2": 0.4, "H3": 0.4, "H4": 0.08, "I5": -0.02}, "work_function_eV": {"clean": 4.95, "with_it": 4.39}, "d_band_centre_of_the_bonded_atoms_when_clean_eV": -1.48, "largest_move_of_a_slab_atom_Å": 0.14, "wavenumbers_cm-1": "393i 23 62 95 133 416 420 523 595 688 809 1472 1495 3364 3476", "structure_Å": "N1 0.00 0.00 1.00; H2 -0.87 0.32 1.44; H3 0.37 -0.85 1.44; H4 0.94 0.99 2.12; I5 2.07 2.19 2.58; Si(s) 0.70 0.73 -0.55; Ni(s) -0.95 -1.01 -0.68; Ni(s) 2.27 2.39 0.04"}}, "run_times": ["a search for a fragment's poses with the learned potential PET-MAD (76 atoms): 81 s on 16 vCPUs (AMD EPYC).", "a search for a step's saddles with the learned potential PET-MAD (77 atoms): 1,673 s on 16 vCPUs (Intel Xeon).", "rev-vdW-DF2 search for a saddle and its ends in our DFT code, with the learned potential PET-MAD choosing the steps (77 atoms): 527 s on 16 vCPUs (Intel Xeon).", "rev-vdW-DF2 relaxation of a slab in our DFT code (72 atoms): 23 s on 16 vCPUs (AMD EPYC).", "rev-vdW-DF2 single point on a slab in our DFT code, with a search for lower electronic states, 3 runs (72 to 77 atoms): 21 to 234 s each on 16 vCPUs (AMD EPYC).", "r²SCAN+rVV10 single point on a slab in our DFT code, with a search for lower electronic states, 2 runs (72 to 77 atoms): 89 to 186 s each on 16 vCPUs (AMD EPYC, Intel Xeon).", "optB88-vdW single point on a slab in our DFT code, with a search for lower electronic states, 2 runs (72 to 77 atoms): 32 to 39 s each on 16 vCPUs (AMD EPYC).", "RPBE single point on a slab in our DFT code, with a search for lower electronic states, 2 runs (72 to 77 atoms): 26 to 95 s each on 16 vCPUs (AMD EPYC, Intel Xeon).", "searches for saddles and their ends with a learned potential, and not DFT (77 atoms): 25 s on one shared H100.", "rev-vdW-DF2 force constants of an adsorbate by finite differences in our DFT code (77 atoms): 1,061 s on 16 vCPUs (Intel Xeon)."]}